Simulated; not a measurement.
{"formula": "K4CuV5O15Cl", "space_group": "P4", "property": "electronic permittivity and Born charges", "method": {"name": "HSE06 perturbation theory, with the ions held, on the structure from r²SCAN, in its magnetic order", "program": "dft", "known_error": "In our tests of HSE06 on 15 magnetic insulators, beside four in which it gave no value or didn't finish, the electronic permittivity was typically 6% from the measured one, and no crystal's mean error was much over 10%, except in two compounds of Eu, whose values were 20 and 51% too high."}, "notes": ["The indices and the reflectance, at normal incidence, hold well below the gap and above the vibrations, and the polarisability is by Clausius and Mossotti's relation. A single permittivity is a mean over directions, and the single index and the reflectance follow from the mean electronic permittivity. The principal indices are listed lowest first, and the birefringence is their spread.", "Tensors have x along a and y in the plane of a and b, and a Born tensor is that of the atom at its site's listed position, with a row for each direction of the field. An element's sites are numbered in the structure's order.", "The structure's stability wasn't tested in HSE06.", "The remaining notes are on the crystal's structure and ground state.", "r²SCAN can choose the wrong magnetic order, or give one to a crystal that really has none."], "caution": "Some of these results are doubtful; see the notes after them.", "values": {"electronic_permittivity": 3.23, "refractive_index": 1.8, "principal_refractive_indices": [1.641, 1.869, 1.869], "birefringence": 0.229, "reflectance_below_the_gap": 0.081, "electronic_polarisability_Å3_per_formula_unit": 43.5, "electronic_permittivity_tensor": [[3.49, 0, 0], [0, 3.49, 0], [0, 0, 2.69]], "born_charges_e": [{"site": "K", "mean": 1.24, "tensor": [[1.18, -0.07, 0.07], [-0.06, 1.16, 0.06], [0, -0.06, 1.38]]}, {"site": "Cu", "mean": 2.72, "tensor": [[3.05, 0.12, 0], [-0.12, 3.05, 0], [0, 0, 2.04]]}, {"site": "V1", "mean": 5.71, "tensor": [[7.51, -0.57, 0], [0.57, 7.51, 0], [0, 0, 2.12]]}, {"site": "V2", "mean": 3.93, "tensor": [[5.01, 0.09, -0.17], [-0.14, 3.93, 0.06], [-0.02, -0.2, 2.83]]}, {"site": "O1", "mean": -0.87, "tensor": [[-0.58, 0.02, 0], [-0.02, -0.58, 0], [0, 0, -1.46]]}, {"site": "O2", "mean": -2.23, "tensor": [[-3.24, -2.32, 0], [-2.03, -2.5, 0], [0, 0, -0.94]]}, {"site": "O3", "mean": -1.84, "tensor": [[-1.21, 0.82, -0.3], [0.73, -3.31, 0.78], [-0.11, 0.51, -1.0]]}, {"site": "O4", "mean": -1.23, "tensor": [[-0.78, -0.11, 0.1], [-0.08, -0.68, 0.14], [0, 0.04, -2.24]]}, {"site": "O5", "mean": -2.57, "tensor": [[-5.25, 1.43, 0.26], [1.33, -1.63, -0.09], [0.2, -0.02, -0.82]]}, {"site": "Cl", "mean": -1.21, "tensor": [[-1.08, -0.02, 0], [0.02, -1.08, 0], [0, 0, -1.47]]}]}, "structure": {"cell": {"a": 8.841, "c": 5.466}, "sites": [["K", "4d", 0.1533, 0.3149, 0], ["Cu", "1a", 0, 0, 0.4069], ["V", "1b", 0.5, 0.5, 0.4377], ["V", "4d", 0.138, 0.6303, 0.4703], ["O", "1b", 0.5, 0.5, 0.7268], ["O", "2c", 0, 0.5, 0.3507], ["O", "4d", 0.0929, 0.8028, 0.3686], ["O", "4d", 0.1396, 0.622, 0.7687], ["O", "4d", 0.3143, 0.5836, 0.3455], ["Cl", "1a", 0, 0, 0.8707]], "relaxed_in": "r²SCAN", "starting_structure": "a measured one from the Crystallography Open Database"}, "ground_state": {"method": "r²SCAN", "program": "dft", "energy_above_hull_meV_per_atom": 0, "magnetic_order": "ferromagnetic", "kind_of_order_is_decided_in_this_method": false}, "notes_on_the_results": {"notes": ["Where the gap without exact exchange is narrow or closed, as it is here, HSE06's electronic permittivity can be far off.", "The remaining notes are on the crystal's structure and ground state.", "The magnetic order is undecided, since the lowest states are too close to rank with confidence.", "The gap depends on the order: in r²SCAN and on the same k-points, another state, with opposed spins and no net moment, has a gap that is 0.20 eV wider.", "Without a U, the gap in r²SCAN of a compound with moments on an open d shell can be several times too narrow."]}, "run_times": {"this_property": ["HSE06 single point (26 atoms, 24 k-points, spin-polarised): 91 s on 16 vCPUs (Intel Xeon).", "HSE06 DFPT permittivity and Born charges with their ground state (26 atoms, 24 k-points, further k-points of its own for the field's response, spin-polarised): 9.8 min on 32 vCPUs (AMD EPYC).", "Together these used 5.6 vCPU-hours."]}}